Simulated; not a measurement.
{"formula": "Zr3AlO", "space_group": "Cmcm", "property": "plasma frequency and Fermi velocity", "method": {"name": "r²SCAN", "program": "The DFT code and BoltzTraP2 26.3.1", "known_error": "In our tests on 28 metals, its plasma frequencies missed the measured ones by 13% in the median and were mostly too high, most of all in the magnets Fe and FeSn, at 1.7 and 2.6 times the measured."}, "notes": ["BoltzTraP2 interpolated the bands from 551 irreducible k-points. The sums over the Fermi surface are at 300 K, without spin–orbit coupling. The plasma frequency is Drude's, unscreened. All electrons are taken to have one mean free path λ, which isn't calculated. Correlations that make electrons heavier are left out."], "values": {"plasma_frequency_eV": 3.59, "rms_fermi_velocity_1e5_m_per_s": 4.22, "resistivity_times_mean_free_path_1e-16_ohm_m2": 16.6, "lowest_plasma_frequency_eV": 1.87, "highest_plasma_frequency_eV": 5.11, "resistivity_times_mean_free_path_along_best_axis_1e-16_ohm_m2": 8.36, "resistivity_times_mean_free_path_along_worst_axis_1e-16_ohm_m2": 54.8}, "structure": {"cell": {"a": 3.388, "b": 11.424, "c": 8.91}, "sites": [["Zr", "4c", 0, 0.0462, 0.25], ["Zr", "8f", 0, 0.3673, 0.046], ["Al", "4c", 0, 0.7447, 0.25], ["O", "4a", 0, 0, 0]], "relaxed_in": "r²SCAN", "starting_structure": "a calculated one from the Alexandria database"}, "ground_state": {"method": "r²SCAN", "program": "dft", "energy_above_hull_meV_per_atom": 3, "magnetic_order": "none"}, "notes_on_the_results": {"notes": ["The plasma frequency is 5.11 eV along a, 3.02 along c and 1.87 along b, with a root mean square of 3.59.", "The resistivity times λ is 8.36 × 10⁻¹⁶ Ω m² along a, 23.1 along c and 54.8 along b, with a harmonic mean of 16.6."]}, "run_times": {"this_property": ["r²SCAN single point with band energies, 5 runs (10 atoms, 288 k-points): from 6 s (bands at 88 k-points) to 14 s (bands at 551 k-points) on 16 vCPUs, summing to 49 s.", "BoltzTraP2, band interpolation and Boltzmann transport, 3 runs (10 atoms, 8 bands): from 4 s (88 irreducible k-points) to 4 s (551 irreducible k-points) on 4 vCPUs (AMD EPYC), summing to 12 s.", "Together these used 14 vCPU-minutes."]}}